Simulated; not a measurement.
{"formula": "Cs3Sb2I6Br3", "space_group": "P-3m1", "property": "Bader charges", "method": {"name": "r²SCAN+rVV10, with Bader's analysis of the density", "program": "our DFT code", "known_error": "In our tests on over 100 crystals, our DFT code's and VASP's mean charges of an element differed by 0.01 e in the median, and by about 0.3 e at most, in perchlorates, where our DFT code's match a calculation with all the electrons."}, "notes": ["A Bader charge is not an oxidation state: in a salt it's usually smaller, and in an alloy it also counts how the atoms share the space.", "Our own script averages the atoms' charges, and gives any maximum of the density on a bond between two like atoms of a non-metal or metalloid to those atoms.", "The values leave out spin–orbit coupling.", "The remaining notes are on the crystal's structure and ground state.", "The gap of a halide in r²SCAN+rVV10 is typically 25 to 35% too narrow, by our tests.", "With spin–orbit coupling a gap in r²SCAN+rVV10 is usually too narrow, so it needn't be nearer the real one than the gap without."], "values": {"mean_charges_e": {"Cs": 0.86, "Sb": 1.16, "I": -0.49, "Br": -0.65}, "mean_basin_volumes_Å3": {"Cs": 41.8, "Sb": 21.9, "I": 49.8, "Br": 40.4}}, "structure": {"cell": {"a": 8.232, "c": 10.05}, "sites": [["Cs", "1a", 0, 0, 0], ["Cs", "2d", "1/3", "2/3", 0.3143], ["Sb", "2d", "1/3", "2/3", 0.8245], ["I", "6i", 0.165, 0.835, 0.6673], ["Br", "3e", 0.5, 0, 0]], "relaxed_in": "r²SCAN+rVV10", "starting_structure": "a calculated one, made by putting other elements into a structure from the Materials Project or the Crystallography Open Database and relaxing it with the learned potential PET-OMat"}, "ground_state": {"method": "r²SCAN+rVV10", "program": "our DFT code", "energy_above_hull_meV_per_atom": 4, "magnetic_order": "none"}, "run_times": {"this_property": ["Our DFT code, r²SCAN+rVV10 single point with Bader charges (14 atoms, 100 k-points): 36 s on 16 vCPUs (Intel Xeon)."]}}